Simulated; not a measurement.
{"formula": "Li5Ni3N3", "space_group": "P-62m", "property": "plasma frequency and Fermi velocity", "method": {"name": "r²SCAN", "program": "The DFT code and BoltzTraP2 26.3.1", "known_error": "In our tests on 28 metals, its plasma frequencies missed the measured ones by 13% in the median and were mostly too high, most of all in the magnets Fe and FeSn, at 1.7 and 2.6 times the measured."}, "notes": ["BoltzTraP2 interpolated the bands from 140 irreducible k-points. The sums over the Fermi surface are at 300 K, without spin–orbit coupling. The plasma frequency is Drude's, unscreened. All electrons are taken to have one mean free path λ, which isn't calculated. Correlations that make electrons heavier are left out."], "caution": "Some of these results are doubtful; see the notes after them.", "values": {"plasma_frequency_eV": 5.11, "rms_fermi_velocity_1e5_m_per_s": 6.14, "resistivity_times_mean_free_path_1e-16_ohm_m2": 11.5, "lowest_plasma_frequency_eV": 1.22, "highest_plasma_frequency_eV": 8.69, "resistivity_times_mean_free_path_along_best_axis_1e-16_ohm_m2": 3.98, "resistivity_times_mean_free_path_along_worst_axis_1e-16_ohm_m2": 213}, "structure": {"cell": {"a": 6.48, "c": 3.439}, "sites": [["Li", "2c", "1/3", "2/3", 0], ["Li", "3f", 0.2636, 0, 0], ["Ni", "3g", 0.6335, 0, 0.5], ["N", "3f", 0.6342, 0, 0]], "relaxed_in": "r²SCAN", "starting_structure": "a calculated one from the Materials Project"}, "ground_state": {"method": "r²SCAN", "program": "dft", "energy_above_hull_meV_per_atom": 0, "magnetic_order": "none"}, "notes_on_the_results": {"notes": ["The plasma frequency is 1.22 eV in the ab plane and 8.69 along c, with a root mean square of 5.11. On their own k-mesh, these sums have 0.30 states per eV and atom at the Fermi level.", "The resistivity times λ is 213 × 10⁻¹⁶ Ω m² in the ab plane and 3.98 along c, with a harmonic mean of 11.5.", "Its free electrons move almost only along one direction. Such a metal often opens a gap by a Peierls distortion, which needs a larger cell or less symmetry than the relaxation allows."]}, "run_times": {"this_property": ["r²SCAN single point with band energies (11 atoms, 432 k-points, bands at 64 k-points): 13 s on 4 vCPUs (AMD EPYC).", "r²SCAN single point with band energies, 2 runs (11 atoms, 432 k-points): 5 s (bands at 140 k-points) and 11 s (bands at 320 k-points) on 16 vCPUs (AMD EPYC).", "BoltzTraP2, band interpolation and Boltzmann transport, 2 runs (11 atoms, 6 bands): 5 s (64 irreducible k-points) and 5 s (140 irreducible k-points) on 4 vCPUs (AMD EPYC).", "Together these used 5.8 vCPU-minutes."]}}